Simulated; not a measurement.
{"reaction": "[RuF₂(OH)₂(H₂O)₂] + HF ⇌ [RuF₃(OH)(H₂O)₂] + H₂O", "what": "Exchange of hydroxide, oxide or water for HF, to give Ru(IV) with 3 × fluoride, at a net charge of 0", "ligand": {"name": "fluoride", "as_a_neutral_molecule": "HF", "SMILES_without_its_movable_protons,_and_with_its_donors_numbered": "[F-:1]"}, "about": "An equilibrium in water at 25 °C and infinite dilution, of the sort that decides what wet etches, cleans and polishes dissolve and keep in solution. A complex here has one central atom, and is given in its lowest form found, with whatever number of bound waters that has. Ions and ligands are crossed to fill series, so many of these species would really precipitate, polymerise or react further, or form too slowly to be seen, and none of that is considered.", "series": ["Exchange of hydroxide, oxide or water for HF, to give M(IV) with 3 × fluoride, at a net charge of 0", "Exchange of hydroxide, oxide or water for L, with a charge of 0, to give Ru(IV) with 3 × L, at a net charge of 0", "Exchange of hydroxide, oxide or water for HF, to give Ru(IV) with n × fluoride, at a net charge of 0", "Exchange of hydroxide, oxide or water for HF, to give Ru(IV) with 3 × fluoride, at a net charge of q"], "method": {"solvent": "There are two models of the water, both inside a continuum. The fuller one gives each solute 12 explicit outer waters, beyond any that are bound to its centre. The other has no outer waters. The continuum has no hydrogen bonds, and hydrates small or highly charged ions too weakly, so without outer waters a reaction that neutralises charge is often too favourable by many powers of ten.", "structures": "The learned potential OrbMol-v2, with a cheap continuum and corrections from DFT, searched the number of bound waters, the donors, the protons' places, the shape and the conformation. The lowest forms were then relaxed in B3LYP-D4 by PySCF, in C-PCM water with SMD's radii, with def2-SVP on H to F, def2-TZVP on heavier atoms (less the main groups' f functions), and diffuse functions on N, chalcogens and halogens. They were ranked by their free energy in ωB97M-V, the main method, less 8 kJ/mol for each bound water, which is our estimate of its gain from outer waters. The lowest was given outer waters, as were any close second and any likely form with one or two more bound waters, which may last only among outer ones. The lowest of those was then taken, by that method and the potential's vibrations, or by DFT's own where those were in doubt. It's used in every method. The model with no outer waters uses the form from which that cluster was begun, which needn't be its own lowest. Except under its clusters, a species is described below as it is with no outer waters.", "outer_waters": "The learned potential searched about 250 arrangements of the outer waters on that form, and B3LYP-D4 relaxed the whole of the likeliest cluster in which the solute keeps its protons and ligands. Its vibrations are from one-sided differences of DFT's forces, less the potential's estimate of their anharmonic error. A solute X has the chemical potential of X(H₂O)₁₂, less that of (H₂O)₁₂ at a twelfth of the liquid's concentration. One minimum so stands for the liquid's many arrangements. Bound waters may come off as it relaxes, which leaves more than 12 outer ones, and those further ones are subtracted at water's own chemical potential. The solute's conformation isn't searched again among the waters, so it may keep an inner hydrogen bond that they would really open. A free ligand, or an ion with only water's ligands, usually has the mean of two or three independent searches. Any CCSD(T) value with outer waters is ωB97M-V's, plus what CCSD(T) changes in the reaction without them, in which each proton is for this counted as H₃O⁺ less H₂O. There is none if a species has another form among the waters.", "free_energies": "All methods share the terms for nuclear motion: a rigid rotor with B3LYP-D4's unscaled harmonic vibrations, from differences of its forces, with Grimme's free-rotor entropy for modes under about 100 cm⁻¹. Small imaginary wavenumbers, which waters' nearly free turns often give, count as real. The terms include the spin's multiplicity and the symmetry number, which for a complex and its clusters is that of its donors on the nearest ideal polyhedron, halved if it's chiral and its ligand isn't. A linear complex has the whole molecule's, if that is larger. Other forms, conformers and orbital degeneracy aren't counted. Solutes are at 1 mol/L, and water is the pure liquid.", "energies": "Final energies are single points by PySCF, in the def2-TZVPD basis with density fitting, in SMD's continuum of water at 25 °C, with SMD18's radii for Br and I and at least 2 Å for each metal. Elements past Kr have def2's scalar-relativistic core potentials, and there is no other relativity, no spin–orbit coupling and no counterpoise correction. The second continuum is C-PCM, with 1.2 times the van der Waals radii (1.32 Å for H, and at least 2.4 Å for metals) and no surface tensions. The values in a vacuum are on the same structures. There most ions with two or more negative charges don't bind their last electrons, which only the basis holds in. Open shells are unrestricted. Several fillings of the centre's open shell were tried where its levels lie close.", "water": "With outer waters, a water molecule's chemical potential is the step from (H₂O)₁₂ to (H₂O)₁₃, by the means of about 16 searches of each. Without them, it's that of one molecule in the continuum, at 55.34 mol/L.", "properties": "Charges, spins and Wiberg's bond orders are of ωB97M-V's orbitals in SMD, in intrinsic atomic orbitals that are built on the free atoms' Hartree–Fock orbitals. The frontier levels are that calculation's too, where the lowest empty one is often a diffuse state, and the dipole is about the centre of mass.", "tests": "Of 464 species that were searched again with twice the starts, 13 came out over 14 kJ/mol lower with outer waters, which is 2.5 powers of ten in a constant, and 13 as much higher. The largest fall was 25 kJ/mol. Of 925 searches of outer waters on ions that had several, 1 ended over 25 kJ/mol above their middle one, or the lower of two. Such a stray is left out, but wouldn't be noticed in a complex with a ligand, which nearly always has only one. In 189 reactions with no outer waters, ωB97M-V/def2-QZVPPD was 2.9 kJ/mol from the main method on average (4.2% of their free energies' mean size). In 189 reactions with no outer waters, ωB97M-V by Psi4 was 0.9 kJ/mol from the main method on average (1.3% of their free energies' mean size).", "runs": "The runs below include those on rival forms, whose warnings needn't apply to the forms that are used."}, "results": [{"model": "with 12 outer waters", "equation": "[RuF₂(OH)₂(H₂O)₂] + HF ⇌ [RuF₃(OH)(H₂O)₂] + H₂O", "known_error": "We found too few measured constants of this sort to check it. As a rough guide, this is the check of our binding constants. Against 553 binding constants that were measured, or follow from measured constants, ωB97M-V's values with 12 outer waters were 2.5 powers of ten off on average (50% of their mean size), with a mean error of +1.8.", "scatter": "Independent searches of one solute's outer waters scatter by about 6 kJ/mol, which here is a standard deviation of about 1.5 in the value.", "log₁₀ K of exchange": {"ωB97M-V": -0.4, "PBE0-D3(BJ)": -1.1, "r²SCAN-D4": -1.4}, "agreement": "The 3 methods agree in sign, and span 1.0. They share the structures and the model of the water, whose errors aren't in that spread."}, {"model": "with no outer waters", "equation": "[RuF₂(OH)₂(H₂O)₂] + HF ⇌ [RuF₃(OH)(H₂O)₂] + H₂O", "known_error": "We found too few measured constants of this sort to check it. As a rough guide, this is the check of our binding constants. Against 553 binding constants that were measured, or follow from measured constants, ωB97M-V's values with no outer waters were 9.3 powers of ten off on average (185% of their mean size), with a mean error of +9.3.", "log₁₀ K of exchange": {"ωB97M-V": 3.3, "PBE0-D3(BJ)": 2.9, "r²SCAN-D4": 3.4, "LC-ωPBE-D3(BJ)": 3.9}, "agreement": "The 4 methods agree in sign, and span 1.0, or 30% of ωB97M-V's value. They share the structures and the model of the water, whose errors aren't in that spread.", "in_another_continuum": {"ωB97M-V in C-PCM": 3.4}}], "free_energy's_parts_kJ_per_mol": {"ωB97M-V energy in a vacuum": -36.9, "ωB97M-V SMD solvation": 11.4, "B3LYP-D4 nuclear motion, with spin and symmetry": 6.5, "total with no outer waters": -19.0, "ωB97M-V change to the model with outer waters": 21.3, "total with 12 outer waters": 2.3}, "species": [{"species": "[RuF₂(OH)₂(H₂O)₂]", "spin": "triplet", "spins_tried": ["triplet", "singlet"], "ωB97M-V_⟨S²⟩": 2.009, "coordination_number": 6, "shape": "octahedral", "opposite_each_other": ["F and F", "H₂O and OH", "H₂O and OH"], "bonds_to_the_centre": [{"donor": "F", "B3LYP-D4_lengths_Å": [1.915, 1.916], "ωB97M-V_bond_orders": [0.54, 0.53]}, {"donor": "OH", "B3LYP-D4_lengths_Å": [1.911, 1.916], "ωB97M-V_bond_orders": [0.77, 0.76]}, {"donor": "H₂O", "B3LYP-D4_lengths_Å": [2.137, 2.141], "ωB97M-V_bond_orders": [0.26, 0.25]}], "ωB97M-V_charges_e": {"Ru": 1.74, "F, on average": -0.61, "H₂O, on average": 0.18, "OH, on average": -0.44}, "ωB97M-V_spin_on_the_centre": 1.61, "most_positive_proton": {"on": "O", "ωB97M-V_charge_e": 0.445, "B3LYP-D4_bond_length_Å": 0.973}, "ωB97M-V_levels_eV": {"highest filled": -10.059, "lowest empty": -1.029}, "ωB97M-V_dipole_D": 10.52, "ωB97M-V_SMD_solvation_energy_kJ_per_mol": -186.5, "B3LYP-D4_zero_point_energy_kJ_per_mol": 217.3, "symmetry_number": 2, "searched": {"relaxations by the learned potential": 264, "constitutions ranked by DFT": 25, "forms that DFT began to relax": 12}, "other_forms": [{"form": "[RuF₂(OH)₂(H₂O)₂]", "spin": "singlet", "shape": "octahedral", "donors": {"F": 2, "OH": 2, "H₂O": 2}, "free_energy_above_it_with_no_outer_waters_kJ_per_mol": {"ωB97M-V": 36.7, "PBE0-D3(BJ)": 50.9, "r²SCAN-D4": 53.9, "LC-ωPBE-D3(BJ)": 54.1}}], "its_clusters_with_outer_waters": [{"hydrogen_bonds_given_to_the_outer_waters": 5, "hydrogen_bonds_taken_from_them": 4, "ωB97M-V_charge_on_them_e": 0.14, "B3LYP-D4_bonds_to_the_centre_Å": {"F": [1.902, 1.931], "OH": [1.935, 1.947], "H₂O": [2.09, 2.094]}, "ωB97M-V_chemical_potential_less_that_with_no_outer_waters_kJ_per_mol": -28.6}]}, {"species": "HF", "spin": "singlet", "most_positive_proton": {"on": "F", "ωB97M-V_charge_e": 0.511, "B3LYP-D4_bond_length_Å": 0.936}, "ωB97M-V_most_negative_donor's_charge_e": -0.51, "ωB97M-V_levels_eV": {"highest filled": -14.327, "lowest empty": 2.126}, "ωB97M-V_dipole_D": 2.17, "ωB97M-V_SMD_solvation_energy_kJ_per_mol": -17.9, "B3LYP-D4_zero_point_energy_kJ_per_mol": 23.4, "symmetry_number": 1, "searched": {"relaxations by the learned potential": 88, "constitutions ranked by DFT": 1, "forms that DFT began to relax": 1}, "its_clusters_with_outer_waters": [{"hydrogen_bonds_given_to_the_outer_waters": 1, "hydrogen_bonds_taken_from_them": 2, "ωB97M-V_charge_on_them_e": 0.17, "ωB97M-V_chemical_potential_less_that_with_no_outer_waters_kJ_per_mol": -12.1}, {"hydrogen_bonds_given_to_the_outer_waters": 1, "hydrogen_bonds_taken_from_them": 1, "ωB97M-V_charge_on_them_e": 0.16, "ωB97M-V_chemical_potential_less_that_with_no_outer_waters_kJ_per_mol": -9.1}, {"hydrogen_bonds_given_to_the_outer_waters": 1, "hydrogen_bonds_taken_from_them": 2, "ωB97M-V_charge_on_them_e": 0.17, "ωB97M-V_chemical_potential_less_that_with_no_outer_waters_kJ_per_mol": -8.6}]}, {"species": "[RuF₃(OH)(H₂O)₂]", "spin": "triplet", "spins_tried": ["triplet", "singlet"], "ωB97M-V_⟨S²⟩": 2.008, "coordination_number": 6, "shape": "octahedral", "opposite_each_other": ["F and F", "F and H₂O", "H₂O and OH"], "bonds_to_the_centre": [{"donor": "F", "B3LYP-D4_lengths_Å": [1.898, 1.899, 1.927], "ωB97M-V_bond_orders": [0.57, 0.57, 0.52]}, {"donor": "OH", "B3LYP-D4_lengths_Å": [1.903], "ωB97M-V_bond_orders": [0.8]}, {"donor": "H₂O", "B3LYP-D4_lengths_Å": [2.074, 2.138], "ωB97M-V_bond_orders": [0.33, 0.26]}], "ωB97M-V_charges_e": {"Ru": 1.81, "F, on average": -0.6, "H₂O, on average": 0.2, "OH": -0.41}, "ωB97M-V_spin_on_the_centre": 1.64, "most_positive_proton": {"on": "O", "ωB97M-V_charge_e": 0.454, "B3LYP-D4_bond_length_Å": 0.974}, "ωB97M-V_levels_eV": {"highest filled": -10.278, "lowest empty": -1.408}, "ωB97M-V_dipole_D": 9.96, "ωB97M-V_SMD_solvation_energy_kJ_per_mol": -162.2, "B3LYP-D4_zero_point_energy_kJ_per_mol": 186.6, "symmetry_number": 1, "searched": {"relaxations by the learned potential": 352, "constitutions ranked by DFT": 18, "forms that DFT began to relax": 20}, "other_forms": [{"form": "[RuF₃(OH)(H₂O)₂]", "spin": "singlet", "shape": "octahedral", "donors": {"F": 3, "H₂O": 2, "OH": 1}, "free_energy_above_it_with_no_outer_waters_kJ_per_mol": {"ωB97M-V": 68.2, "PBE0-D3(BJ)": 84.4, "r²SCAN-D4": 88.6, "LC-ωPBE-D3(BJ)": 85.8}}], "B3LYP-D4_harmonic_wavenumbers_cm⁻¹": "141 171 185 191 196 197 204 222 240 245 254 365 401 411 526 529 536 562 564 642 743 795 989 1590 1592 3703 3712 3719 3779 3791", "B3LYP-D4_atoms_Å": "Ru 0.000 0.000 0.000; F 0.400 -1.836 0.267; F -1.617 -0.459 -0.942; F -0.260 1.839 -0.395; O 1.720 0.520 1.036; O 1.106 -0.157 -1.823; O -0.951 0.125 1.644; H 1.697 0.352 1.995; H 2.561 0.158 0.702; H 0.579 -0.032 -2.632; H 1.879 0.428 -1.908; H -1.889 -0.087 1.484", "its_clusters_with_outer_waters": [{"hydrogen_bonds_given_to_the_outer_waters": 4, "hydrogen_bonds_taken_from_them": 5, "ωB97M-V_charge_on_them_e": 0.23, "B3LYP-D4_bonds_to_the_centre_Å": {"F": [1.892, 1.941, 1.958], "OH": [1.925], "H₂O": [2.027, 2.064]}, "ωB97M-V_chemical_potential_less_that_with_no_outer_waters_kJ_per_mol": -26.3}], "the_first_cluster's_B3LYP-D4_atoms_Å": "Ru 0.000 0.000 0.000; F 0.709 -1.800 -0.153; F -1.561 -0.540 -1.052; F -0.625 1.784 0.087; O 1.625 0.494 1.106; O 0.967 0.567 -1.733; O -0.944 -0.468 1.611; H 1.506 0.242 2.082; H 2.522 0.122 0.776; H 1.083 -0.083 -2.498; H 1.753 1.187 -1.691; H -1.758 -0.954 1.392; O 2.747 3.083 1.050; H 3.679 2.762 1.129; H 2.217 2.262 1.128; O 0.973 -0.209 3.513; H 0.993 0.581 4.116; H 0.059 -0.283 3.163; O 1.067 2.019 5.044; H 1.451 2.764 4.514; H 1.645 1.934 5.818; O 2.024 4.088 3.519; H 2.799 4.518 3.912; H 2.327 3.776 2.630; O 4.410 -2.367 2.116; H 3.449 -2.562 2.264; H 4.744 -2.067 2.974; O 3.906 -0.418 0.314; H 4.168 -1.094 0.995; H 3.730 -0.949 -0.496; O 2.897 2.369 -1.680; H 2.857 2.755 -0.775; H 3.792 2.003 -1.751; O 1.299 -1.181 -3.650; H 0.445 -1.668 -3.548; H 1.960 -1.704 -3.148; O 2.974 -2.174 -1.650; H 2.170 -2.212 -1.091; H 3.376 -3.054 -1.591; O 1.712 -2.725 2.360; H 1.493 -1.955 2.921; H 1.365 -2.477 1.482; O -1.200 -2.208 -3.159; H -1.376 -1.645 -2.373; H -1.234 -3.118 -2.829; O 5.241 1.940 0.905; H 5.748 1.771 1.714; H 4.877 1.064 0.642"}], "run_times": ["a search by a learned potential (OrbMol-v2, with a cheap continuum), with single points and forces by B3LYP-D4 in C-PCM water in PySCF, 4 runs (12 to 16 atoms): 186 to 481 s each on 8 vCPUs (AMD EPYC).", "relaxation of the likeliest forms by B3LYP-D4 in C-PCM water, in PySCF, 4 runs (12 to 16 atoms): 187 to 715 s each on 8 vCPUs (AMD EPYC, Intel Xeon).", "a search by a learned potential (OrbMol-v2, with a cheap continuum), with single points by B3LYP-D4 in C-PCM water in PySCF, 2 runs (2 to 3 atoms): 18 to 21 s each on 8 vCPUs (AMD EPYC).", "relaxation of the likeliest forms by B3LYP-D4 in C-PCM water, in PySCF, 2 runs (2 to 3 atoms): 16 to 17 s each on 4 vCPUs (AMD EPYC).", "vibrations by B3LYP-D4 in C-PCM water, in PySCF, 3 runs (2 to 12 atoms): 5 to 281 s each on 4 vCPUs (AMD EPYC).", "def2-TZVPD single points in PySCF, in four functionals in SMD water, and in ωB97M-V also in C-PCM and a vacuum, 13 runs (2 to 15 atoms): 9 to 374 s each on 4 vCPUs (AMD EPYC, Intel Xeon).", "vibrations by B3LYP-D4 in C-PCM water, in PySCF, 3 runs (12 to 13 atoms): 125 to 208 s each on 16 vCPUs (AMD EPYC, Intel Xeon).", "a search of outer waters by a learned potential (OrbMol-v2, with a cheap continuum), 5 runs (38 to 49 atoms): 374 to 795 s each on 32 vCPUs (AMD EPYC, Intel Xeon).", "relaxation with outer waters by B3LYP-D4 in C-PCM water, in PySCF, 5 runs (38 to 49 atoms): 313 to 1,314 s each on 16 vCPUs (AMD EPYC, Intel Xeon).", "vibrations with outer waters by B3LYP-D4 in C-PCM water, in PySCF, 8 runs (38 to 49 atoms): 856 to 2,109 s each on 32 vCPUs (AMD EPYC, Intel Xeon).", "def2-TZVPD single points in PySCF, in three functionals in SMD water, 2 runs (48 to 49 atoms): 1,081 to 1,451 s each on 16 vCPUs (AMD EPYC, Intel Xeon).", "def2-TZVPD single points in PySCF, in three functionals in SMD water, 3 runs (38 atoms): 551 to 857 s each on 8 vCPUs (AMD EPYC, Intel Xeon)."]}